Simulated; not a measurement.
{"formula": "LaRhSi2", "space_group": "Cmcm", "property": "vacancy", "of": {"defect": "Si vacancy", "site": ["Si", "4c", 0, 0.4598, 0.25], "charge": 0}, "method": {"name": "r²SCAN supercell, relaxed in a fixed cell", "program": "dft", "known_error": "In 25 pure metals the vacancy's energy was 0.3 eV from the measured one on average and up to 1.1 eV off; no alloy or metallic compound was checked, and of magnetic compounds only two oxides, whose O vacancies were 0.3 and 0.9 eV too high."}, "notes": ["It is in a supercell of 48 atoms that repeats every 9.6 Å.", "In the compound the chemical potential of Si is at most its element's, and wherever it is lower, the vacancy costs less by as much.", "An element's sites are numbered in the order in which the structure lists them."], "structure": {"cell": {"a": 4.339, "b": 16.95, "c": 4.205}, "sites": [["La", "4c", 0, 0.1058, 0.25], ["Rh", "4c", 0, 0.3192, 0.25], ["Si", "4c", 0, 0.4598, 0.25], ["Si", "4c", 0, 0.7505, 0.25]], "relaxed_in": "r²SCAN", "starting_structure": "a calculated one from the Open Quantum Materials Database"}, "values": {"formation_energy_with_its_atom_put_in_its_element_eV": 1.6, "the_same_with_no_atom_moved_eV": 2.05, "element_as": "Si (space group Fd-3m)", "change_of_net_moment_muB": 0.0}, "ground_state": {"method": "r²SCAN", "program": "dft", "energy_above_hull_meV_per_atom": 5, "magnetic_order": "none"}, "notes_on_the_results": {"notes": ["Of the sites that DFT relaxed, the cheapest is Si1.", "Relaxing moves the nearest atoms: 1 Rh by 0.68 Å outwards; 2 Si by 0.14 Å outwards on average. The distances that shorten by 0.4 Å or more, to under 3.6 Å, are 1 La–Rh from 3.62 to 3.01 Å and 2 Rh–Rh from 3.83 to 3.16 Å.", "One La lies 6.8 Å away, about as far as the supercell reaches, yet its bond to one Rh, which is 5.0 Å from the defect, goes from 3.28 to 3.16 Å. So the distortion may be that of the defect and its copies together, and a lone one's may differ. A learned potential (PET-OMat) gave DFT its first guesses. It also pushed the atoms around this vacancy to look for other minima, and the lowest that it reached in that way led DFT to the same energy as another starting structure. From the undistorted crystal, DFT reached the same energy. Also relaxed: Si2, 0.58 eV higher (its largest move is Rh's 0.14 Å). That comparison is only on the relaxation's coarser k-points."]}, "run_times": {"this_property": ["The learned potential PET-OMat, relaxations of a supercell with a vacancy (47 atoms, 2 defect positions): 77 s on 16 vCPUs (AMD EPYC).", "r²SCAN relaxation in a fixed cell, 5 runs (3×3×3 k-mesh): from 52 s (47 atoms, 5 steps) to 93 s (47 atoms, 8 steps) on 16 vCPUs (AMD EPYC), summing to 5.7 min.", "r²SCAN single point, 12 runs: from 19 s (8 atoms, 1,080 k-points) to 3.1 min (47 atoms, 180 k-points) on 16 vCPUs (AMD EPYC), summing to 14 min.", "r²SCAN single point (8 atoms, 162 k-points): 13 s on 4 vCPUs (AMD EPYC).", "Together these used 5.6 vCPU-hours.", "Its runs, timed or not, include those on the perfect crystal, but not any shared ones behind its element's energy."]}}